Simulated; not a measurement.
{"formula": "ScCrRu4Ga2", "space_group": "P4/mmm", "property": "electric field gradients and quadrupole couplings", "method": {"name": "r²SCAN", "program": "dft", "known_error": "In our tests on 74 crystals, 83 quadrupole couplings of various elements lay typically 10% from the measured ones, and within 25% four times in five, though small ones can be far off."}, "notes": ["The gradients are for atoms at rest. Vzz is the tensor's principal value of largest size. A coupling is the size of eQVzz/h, for the isotope's tabulated quadrupole moment Q (Stone, IAEA, INDC(NDS)-0833, 2021). A site's number counts its element's sites in the structure's order.", "The remaining notes are on the crystal's structure and ground state.", "r²SCAN puts the magnetic metals Cr, Fe and Co too low in energy beside many of their compounds, so one that has been made can seem unstable, most of all where that element is among its competing phases."], "caution": "Some of these results are doubtful; see the notes after them.", "values": {"sites": {"Sc": {"Vzz_1e21_V_per_m2": -0.32, "asymmetry": 0.0, "isotope": "45Sc", "quadrupole_coupling_size_MHz": 1.68, "highest_NQR_line_MHz": 0.359}, "Cr": {"Vzz_1e21_V_per_m2": -0.09, "asymmetry": 0.0, "isotope": "53Cr", "quadrupole_coupling_size_MHz": 0.321, "highest_NQR_line_MHz": 0.16}, "Ru": {"Vzz_1e21_V_per_m2": -2.12, "asymmetry": 0.88, "isotope": "101Ru", "quadrupole_coupling_size_MHz": 23.5, "highest_NQR_line_MHz": 6.35}, "Ga1": {"Vzz_1e21_V_per_m2": -2.59, "asymmetry": 0.0, "Vzz_axis": "along c", "isotope": "69Ga", "quadrupole_coupling_size_MHz": 10.7, "highest_NQR_line_MHz": 5.35}, "Ga2": {"Vzz_1e21_V_per_m2": 2.97, "asymmetry": 0.0, "Vzz_axis": "along c", "isotope": "69Ga", "quadrupole_coupling_size_MHz": 12.3, "highest_NQR_line_MHz": 6.14}}}, "structure": {"cell": {"a": 4.259, "c": 6.141}, "sites": [["Sc", "1a", 0, 0, 0], ["Cr", "1d", 0.5, 0.5, 0.5], ["Ru", "4i", 0, 0.5, 0.2669], ["Ga", "1b", 0, 0, 0.5], ["Ga", "1c", 0.5, 0.5, 0]], "relaxed_in": "r²SCAN", "starting_structure": "a calculated one from the Open Quantum Materials Database"}, "ground_state": {"method": "r²SCAN", "program": "dft", "energy_above_hull_meV_per_atom": 23, "magnetic_order": "none"}, "notes_on_the_results": {"notes": ["By Löwdin's projections, Ga1's p orbital along the axis of Vzz holds 0.83 electrons, and the two across it 0.78 each on average; Ga2's p orbital along the axis of Vzz holds 0.80 electrons, and the two across it 0.85 each on average. These counts move charge from anions to cations, so they compare only between sites with like neighbours, and to about 0.03 electron. In our tests an imbalance of under 0.2 electron followed the gradient poorly.", "At Sc, Cr and Ru, a coarser mesh of k-points may change the gradient by up to a quarter, or by 0.04 × 10²¹ V/m² where it is small.", "Where the asymmetry is near 1, Vzz's sign and axis say little."]}, "run_times": {"this_property": ["r²SCAN single point with electric field gradients (8 atoms, 3,528 k-points): 17 s on 16 vCPUs (AMD EPYC).", "r²SCAN single point with electric field gradients (8 atoms, 1,694 k-points): 34 s on 4 vCPUs (AMD EPYC).", "r²SCAN single point (8 atoms, 768 k-points): 20 s on 4 vCPUs (AMD EPYC).", "Together these used 8.1 vCPU-minutes."]}}